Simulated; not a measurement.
{"formula": "Y2SiO4(CO3)", "space_group": "P-1", "property": "elastic stiffness", "method": {"name": "r²SCAN, from the stresses under strains of about 1% with the atoms relaxed, at 0 K", "program": "dft", "known_error": "In our tests of r²SCAN on semiconductors and insulators without moments, the bulk modulus was typically 6% from the measured one (167 crystals), and the shear modulus 4%, mostly too high (57)."}, "notes": ["The constants are the independent ones, in Voigt's notation, with x along a and y in the plane of a and b.", "The first three moduli are a polycrystal's, as Hill's means of Reuss's and Voigt's bounds, and they give the sound speeds and the Debye temperature. The hydrostatic bulk modulus is a single crystal's, in the limit of zero pressure. The minimum conductivity is Cahill's estimate of what vibrations alone would carry in the same solid fully disordered, at high temperature, and isn't the crystal's.", "An elastically stable crystal can still have unstable vibrations.", "The remaining notes are on the crystal's structure and ground state.", "The gap in r²SCAN is typically 20 to 30% too narrow, by our tests."], "values": {"bulk_modulus_GPa": 138, "shear_modulus_GPa": 65.2, "young_modulus_GPa": 169, "poisson_ratio": 0.3, "elastically_stable": true, "elastic_constants_GPa": {"C11": 261, "C12": 67.2, "C13": 86.8, "C22": 255, "C23": 89.0, "C33": 242, "C44": 44.9, "C55": 74.1, "C66": 54.5, "C14": 3.7, "C15": 2.0, "C16": -3.6, "C24": -1.3, "C25": -3.2, "C26": 12.0, "C34": 16.5, "C35": 5.6, "C36": 4.1, "C45": 12.4, "C46": 5.8, "C56": 1.8}, "density_g_per_cm3": 4.36, "hydrostatic_bulk_modulus_GPa": 137, "bulk_modulus_bounds_GPa": [137, 138], "shear_modulus_bounds_GPa": [61.3, 69.0], "universal_anisotropy_index": 0.64, "bulk_over_shear_modulus": 2.11, "young_moduli_along_x_y_z_GPa": [224, 212, 189], "linear_compressibilities_along_x_y_z_per_TPa": [2.39, 2.46, 2.44], "longitudinal_sound_speed_km_per_s": 7.17, "transverse_sound_speed_km_per_s": 3.87, "mean_sound_speed_km_per_s": 4.31, "debye_temperature_K": 571, "minimum_lattice_thermal_conductivity_W_per_m_K": 1.6}, "measured": ["Measured: density 4.47 g/cm³ (iimoriite)."], "structure": {"cell": {"a": 6.464, "b": 6.579, "c": 6.654, "alpha": 95.62, "beta": 116.35, "gamma": 92.57}, "sites": [["Y", "2i", 0.2437, 0.3317, 0.3113], ["Y", "2i", 0.2489, 0.0858, 0.7983], ["Si", "2i", 0.2365, 0.842, 0.2587], ["C", "2i", 0.3054, 0.5891, 0.7666], ["O", "2i", 0.0204, 0.2483, 0.9377], ["O", "2i", 0.1567, 0.7159, 0.75], ["O", "2i", 0.1679, 0.0161, 0.4114], ["O", "2i", 0.2348, 0.4031, 0.6653], ["O", "2i", 0.3727, 0.6679, 0.4072], ["O", "2i", 0.3862, 0.9667, 0.1591], ["O", "2i", 0.4774, 0.3538, 0.122]], "relaxed_in": "r²SCAN", "starting_structure": "a measured one from the Crystallography Open Database"}, "ground_state": {"method": "r²SCAN", "program": "dft", "energy_above_hull_meV_per_atom": 0, "magnetic_order": "none"}, "run_times": {"this_property": ["r²SCAN relaxation in a fixed cell for the elastic constants, 13 runs (22 atoms, 100 k-points): from 13 s (5 steps) to 26 s (6 steps) on 16 vCPUs (AMD EPYC), summing to 4.4 min."]}}